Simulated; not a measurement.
{"formula": "SrCa2Zn", "space_group": "P4mm", "property": "optical response and colour of a metal", "method": {"name": "r²SCAN", "program": "dft", "known_error": "In our tests on 21 metals, its reflectance near 633 nm missed the measured one by 4 percentage points in the median, but by 19 to 28 in copper, TiN and AuAl₂, and in an earlier test by 38 in VN."}, "notes": ["The spectrum is that of independent particles, without local fields or spin–orbit coupling. The free electrons' damping isn't calculated, but taken as 0.1 eV. The transitions between bands are smeared by 0.1 eV, and their lifetimes, which would smooth peaks and dips, are left out.", "A reflectance is a flat surface's at normal incidence, and the colour is that of its mirror reflection in daylight. They and ε are means over polarisations. The film is free-standing and has that mean ε, and the sunlight is AM1.5G. The sphere is far smaller than the wavelength, and a value for a range is a mean over photon energy. The dip is the lowest clear local minimum from 390 to 750 nm, and its place is only rough.", "The lowest plasmon is taken as the first energy at which ε₁ rises through zero with an ε₂ under 2, or under 5 if that zero is sharp. The strongest peak of energy loss can lie far higher. Over 8 eV ε₁ often grazes zero, so the plasmon can be many eV wide, and another zero could have counted. Its energy hasn't been tested against measurement."], "structure": {"cell": {"a": 3.853, "c": 9.713}, "sites": [["Sr", "1a", 0, 0, 0], ["Ca", "1a", 0, 0, 0.3729], ["Ca", "1b", 0.5, 0.5, 0.6704], ["Zn", "1b", 0.5, 0.5, 0.2041]], "relaxed_in": "r²SCAN", "starting_structure": "a calculated one from the Alexandria database"}, "values": {"unscreened_plasma_energy_of_free_electrons_eV": 3.83, "least_unscreened_plasma_energy_over_polarisations_eV": 3.73, "polarisation_of_plasmon_and_onset": "none, as they are those of the mean ε", "lowest_plasmon_eV": 9.22, "interband_onset_eV": null, "reflectance_percent": {"450 nm": 43, "550 nm": 70, "633 nm": 76, "650 nm": 77}, "permittivity_at_633_nm": {"ε1": -9.2, "ε2": 4.8}, "dip_in_reflectance": {"wavelength_nm": 460, "reflectance_percent": 43}, "interband_ε2": {"0.5 eV": 62, "0.75 eV": 28, "1 eV": 28, "1.25 eV": 20, "1.5 eV": 11, "2 eV": 4.3, "3 eV": 4.0, "5 eV": 3.3}, "plasmonic_quality_−ε1/ε2_at_633_nm": 1.9, "colour_CIELAB": {"L*": 87, "a*": -2, "b*": 22, "C*": 22}, "sunlight_absorbed_by_an_opaque_piece_percent": 29, "daylight_through_a_10_nm_film_percent": 63, "width_of_hyperbolic_range_eV": 0.0, "absorption_of_a_small_sphere_in_water_um2_per_um3": {"400 to 700 nm": 56, "700 to 1350 nm": 5.2}, "mean_interband_ε2_from_800_to_2500_nm": 26}, "ground_state": {"method": "r²SCAN", "program": "dft", "energy_above_hull_meV_per_atom": 31, "magnetic_order": "none"}, "notes_on_the_results": {"notes": ["The free electrons' plasma energy is 3.83 eV (3.7 across c and 4.0 along c). The mean ε₁ first rises through zero at 4.10 eV, but with an ε₂ of 2.4 that is too damped to count as a plasmon. With such a loss a zero counts only if its width is under a fifth of its energy, and this one's width is 2.20 eV. The lowest zero that is sharp, or has little loss, is the plasmon at 9.22 eV. By axis, the lowest plasmons are: none under 8 eV (a zero at 4.27 eV is too damped) across c and 3.94 eV along c.", "Up to 8 eV, the mean ε₂ of the transitions between bands has local peaks of 4.1 at 2.9 eV and 3.4 at 4.9 eV. It is already over 1 at 0.3 eV, the lowest energy that is looked at, so no onset is given. A clear window, in which it stays under 1 just above the plasmon, is looked for only where the plasmon lies under 5 eV.", "At 633 nm, depending on the polarisation, it reflects 78% across c and 74% along c, a contrast of 4 points.", "Between 0.5 and 5 eV, a small sphere of it in water absorbs with its most prominent peak at 3.36 eV, where its cross-section for each volume is 106 μm² per μm³ and ε is −2.3 + 2.8i for the polarisation that absorbs most. The sphere's plasmon needs ε₁ near −3.5 and a small ε₂.", "From 4.36 eV to 4.90 eV, ε₁ is negative for one polarisation and positive for another, and that is the widest of several such stretches. But to count as hyperbolic it has to be larger in size than ε₂ in both, and no such range is 0.05 eV wide. Within that stretch it comes nearest at 4.56 eV, where ε is −0.39 + 3.0i across c and 0.76 + 3.5i along c."]}, "run_times": {"this_property": ["r²SCAN single point with independent-particle optics (4 atoms, 384 k-points, 192-point k-mesh for the optics, 77 bands, k·p interpolation between the k-points): 38 s on 4 vCPUs (AMD EPYC)."]}}